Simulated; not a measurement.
{"material": "amorphous Al₇₂B₂₈ oxide", "family": "silicate glasses and oxynitrides", "design": {"base": "Al", "second": "B", "second_percent": 28, "third": null, "third_percent": 0, "fourth": null, "fourth_percent": 0, "nitrogen": 0}, "nominal_atomic_percent": {"Al": 28.8, "B": 11.2, "O": 60.0}, "method": "One cell of this glass, which learned potentials quenched from the melt and DFT then relaxed. One cell's values scatter about the glass's. Springs kept the hot anions from pairing. So fast a quench leaves more disorder than a real glass has, and the composition may really crystallise or unmix. VASP then calculated the cells in r²SCAN+rVV10 at one k-point, without spin. A cell counts as relaxed if no force is over 0.15 eV/Å. A learned potential proposes how the ions follow a strain or a field, and directions in which it slides are pinned. That can leave one cell's modulus a fifth too high. The moduli are Voigt's averages, an upper bound. Neighbours are counted within 1.32 times the cation's usual distance to its three nearest anions, and their means are over the cations. The mean bond length averages each kind of bond's median. The formation energy is from the elements' crystals and molecules, whose runs had their own cutoff and k-meshes, with no correction. The electrons' responses are plain r²SCAN's. The spectrum is of independent electrons on a finer mesh, with the empty bands raised by HSE06's shift. Tauc's line is fitted where α is 30,000 to 200,000 per cm, and no gap is given where it ends well below the cells' lowest transitions. The index is at 633 nm, from ε∞ in a finite field, with that spectrum's dispersion.", "check_against_measurements": {"summary": "Against measurements on dense films and bulk glasses of oxides and oxynitrides, this method's mean error, and its root-mean-square error in a change, were: density 1% low and 5% (45 cases); Young's modulus 18% low and 21% (29 cases); index 1% high and 3% (34 cases); dielectric constant κ 3% low and 37% (76 cases); Tauc gap 13% low and 23% (31 cases, and 1 with no value). Over amorphous materials of all sorts, they were 1% high and 2% for 50 bond lengths, and 1% high and 13% for 53 coordination numbers. No formation energy or thermal conductivity was compared.", "properties": {"density": {"bar": "met", "least_change_taken_as_resolved": "12%"}, "Young's modulus": {"bar": "missed, with an error in a change of 21% (23% among films), against a bar of 11% and 64% for predicting no change", "least_change_taken_as_resolved": "26%"}, "refractive index": {"bar": "missed, with an error in a change of 4.1% among films, against a bar of 3.5% and 19% for predicting no change", "least_change_taken_as_resolved": "7%"}, "dielectric constant κ": {"bar": "missed, with an error in a change of 37% (45% among films), against a bar of 15% and 90% for predicting no change", "least_change_taken_as_resolved": "45%"}, "Tauc gap": {"bar": "missed, with an error in a change of 23%, against a bar of 9% and 39% for predicting no change", "least_change_taken_as_resolved": "26%"}, "mean bond length": {"bar": "missed, with an error in a change of 2.7% among films, against a bar of 2% and 22% for predicting no change", "least_change_taken_as_resolved": "4%"}, "mean coordination number": {"bar": "missed, with an error in a change of 13% (15% among films), against a bar of 10% and 69% for predicting no change", "least_change_taken_as_resolved": "17%"}}}, "atoms_in_the_cell": {"Al": 29, "B": 11, "O": 60}, "density_g_per_cm3": 3.0, "youngs_modulus_gpa": 129.7, "mean_coordination": 4.3, "mean_bond_length_angstrom": 1.726, "formation_energy_ev_per_atom": -3.02, "bulk_modulus_gpa": 96.495, "shear_modulus_gpa": 50.824, "failures": [], "structure_from_the_learned_potential": {"cubic_cell_side_angstrom": 10.106, "positions_angstrom": {"Al": [[2.358, 8.238, 0.733], [6.804, 3.634, 9.244], [7.063, 7.476, 5.026], [7.831, 9.659, 3.475], [7.804, 6.249, 7.82], [6.143, 2.252, 4.047], [0.776, 5.731, 1.662], [0.887, 10.085, 9.174], [8.083, 3.724, 5.562], [9.872, 8.882, 5.052], [4.447, 3.109, 7.605], [4.911, 2.656, 1.349], [0.142, 5.6, 6.984], [8.028, 9.144, 7.677], [4.399, 6.335, 6.653], [2.854, 4.472, 5.369], [1.064, 2.564, 1.22], [0.1, 1.735, 3.692], [7.88, 1.998, 1.569], [5.124, 9.939, 5.401], [2.142, 0.272, 5.883], [5.626, 5.447, 3.93], [3.167, 1.844, 3.865], [9.639, 7.422, 9.848], [4.336, 8.32, 8.871], [6.846, 9.174, 0.484], [7.815, 7.097, 2.117], [9.911, 1.271, 6.833], [3.097, 1.166, 9.193]], "B": [[5.057, 7.117, 1.245], [5.443, 0.156, 7.992], [1.768, 5.224, 9.603], [8.448, 1.357, 9.404], [1.711, 7.525, 5.749], [6.858, 1.77, 6.747], [0.318, 4.393, 4.349], [3.404, 6.077, 2.828], [4.006, 4.408, 10.06], [1.443, 3.369, 7.987], [4.183, 0.005, 1.416]], "O": [[7.752, 0.726, 0.317], [4.046, 4.615, 6.681], [8.544, 5.13, 6.474], [0.617, 8.789, 0.209], [3.152, 2.79, 5.287], [8.12, 8.423, 9.333], [6.592, 3.092, 1.07], [2.842, 6.835, 5.945], [5.444, 9.715, 1.61], [9.281, 6.534, 1.305], [1.313, 6.517, 10.086], [7.425, 7.68, 6.809], [3.033, 9.509, 1.806], [9.333, 0.625, 8.635], [7.12, 5.272, 8.998], [3.645, 5.167, 3.878], [1.599, 8.808, 5.194], [0.373, 2.817, 7.475], [0.46, 7.095, 6.025], [3.956, 4.111, 1.273], [1.068, 4.683, 5.506], [0.864, 1.335, 5.3], [1.191, 4.269, 0.616], [2.302, 6.631, 2.284], [8.323, 2.679, 9.306], [2.872, 9.333, 9.264], [1.251, 4.778, 8.244], [9.238, 9.672, 6.489], [7.113, 6.27, 3.475], [4.547, 1.301, 8.13], [6.321, 2.952, 7.414], [4.039, 1.282, 0.667], [9.491, 6.567, 8.308], [1.739, 2.118, 2.855], [4.056, 7.534, 0.431], [6.571, 3.895, 4.496], [4.705, 6.459, 2.448], [5.926, 1.441, 5.581], [0.514, 4.984, 3.203], [6.835, 0.521, 7.561], [5.57, 6.485, 5.355], [5.648, 9.464, 9.181], [7.879, 8.849, 1.938], [3.153, 5.211, 9.452], [8.592, 8.016, 4.275], [1.482, 1.4, 10.069], [7.314, 1.334, 3.128], [9.468, 3.373, 4.45], [1.511, 0.361, 7.528], [4.706, 2.232, 3.066], [2.681, 2.802, 8.259], [6.371, 9.102, 4.507], [9.568, 2.266, 1.946], [8.186, 2.073, 6.263], [4.933, 3.681, 9.303], [3.547, 0.326, 4.776], [4.865, 6.923, 8.121], [6.361, 7.24, 0.947], [9.506, 0.105, 3.793], [4.773, 9.377, 7.012]]}}, "structure_relaxed_by_dft": {"cubic_cell_side_angstrom": 10.099, "positions_angstrom": {"Al": [[2.351, 8.237, 0.745], [6.805, 3.64, 9.236], [7.066, 7.457, 5.027], [7.831, 9.648, 3.48], [7.805, 6.255, 7.813], [6.135, 2.24, 4.044], [0.769, 5.729, 1.66], [0.877, 10.08, 9.17], [8.077, 3.72, 5.557], [9.872, 8.862, 5.044], [4.451, 3.107, 7.612], [4.909, 2.662, 1.34], [0.143, 5.602, 6.971], [8.036, 9.141, 7.679], [4.408, 6.327, 6.664], [2.855, 4.451, 5.367], [1.059, 2.567, 1.216], [0.103, 1.724, 3.684], [7.874, 1.994, 1.576], [5.116, 9.915, 5.396], [2.15, 0.287, 5.881], [5.626, 5.437, 3.928], [3.169, 1.836, 3.847], [9.633, 7.422, 9.84], [4.33, 8.309, 8.857], [6.839, 9.172, 0.488], [7.809, 7.098, 2.121], [9.898, 1.27, 6.82], [3.082, 1.162, 9.173]], "B": [[5.049, 7.12, 1.25], [5.441, 0.151, 7.993], [1.764, 5.228, 9.591], [8.436, 1.359, 9.388], [1.722, 7.53, 5.751], [6.852, 1.761, 6.743], [0.319, 4.385, 4.343], [3.39, 6.084, 2.839], [4.008, 4.422, 10.058], [1.439, 3.367, 7.98], [4.175, 0.014, 1.417]], "O": [[7.74, 0.73, 0.315], [4.04, 4.607, 6.681], [8.536, 5.137, 6.457], [0.612, 8.788, 0.216], [3.145, 2.771, 5.279], [8.115, 8.418, 9.332], [6.594, 3.092, 1.066], [2.858, 6.855, 5.978], [5.438, 9.722, 1.614], [9.272, 6.534, 1.305], [1.309, 6.521, 10.079], [7.426, 7.683, 6.806], [3.021, 9.517, 1.817], [9.324, 0.62, 8.618], [7.136, 5.275, 8.997], [3.629, 5.169, 3.887], [1.606, 8.815, 5.193], [0.369, 2.811, 7.467], [0.463, 7.092, 6.002], [3.957, 4.123, 1.28], [1.074, 4.682, 5.503], [0.861, 1.333, 5.296], [1.197, 4.268, 0.611], [2.286, 6.643, 2.293], [8.31, 2.68, 9.275], [2.87, 9.326, 9.268], [1.245, 4.781, 8.232], [9.24, 9.658, 6.481], [7.107, 6.257, 3.469], [4.542, 1.298, 8.122], [6.315, 2.948, 7.41], [4.033, 1.291, 0.654], [9.494, 6.579, 8.292], [1.74, 2.118, 2.845], [4.044, 7.534, 0.434], [6.564, 3.886, 4.495], [4.694, 6.473, 2.465], [5.919, 1.425, 5.578], [0.519, 4.972, 3.194], [6.833, 0.512, 7.56], [5.578, 6.464, 5.364], [5.639, 9.454, 9.185], [7.876, 8.847, 1.94], [3.151, 5.214, 9.439], [8.589, 7.999, 4.268], [1.471, 1.403, 10.058], [7.308, 1.324, 3.129], [9.461, 3.363, 4.446], [1.526, 0.363, 7.53], [4.704, 2.229, 3.055], [2.682, 2.802, 8.255], [6.371, 9.084, 4.508], [9.561, 2.26, 1.944], [8.184, 2.066, 6.256], [4.937, 3.687, 9.302], [3.548, 0.321, 4.758], [4.89, 6.905, 8.135], [6.354, 7.246, 0.954], [9.504, 0.097, 3.791], [4.756, 9.359, 7.012]]}}, "run_times": ["melt and quench on the learned potential PET-MAD-S 1.6 (with VASP's single points, to correct its pressure), 6 runs (100 atoms): 3,106 to 6,764 s each on 4 vCPUs (AMD EPYC, Intel Xeon).", "r²SCAN+rVV10 relaxation in VASP, 6 runs (100 atoms): 218 to 382 s each on 16 vCPUs (AMD EPYC, Intel Xeon).", "r²SCAN response to a field in VASP, 4 runs (100 atoms): 616 to 1,079 s each on 16 vCPUs (AMD EPYC, Intel Xeon).", "r²SCAN+rVV10 force constants in VASP, 4 runs (100 atoms): 369 to 625 s each on 16 vCPUs (AMD EPYC).", "r²SCAN+rVV10 elastic constants in VASP, 6 runs (100 atoms): 574 to 1,005 s each on 16 vCPUs (AMD EPYC, Intel Xeon).", "HSE06 levels in VASP, 4 runs (100 atoms): 90 to 118 s each on 16 vCPUs (AMD EPYC, Intel Xeon).", "r²SCAN optical spectrum in VASP, 4 runs (100 atoms): 286 to 770 s each on 16 vCPUs (AMD EPYC, Intel Xeon)."]}